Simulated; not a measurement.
{"formula": "Na3SnSi3O9F", "space_group": "C2/m", "property": "Seebeck coefficient against doping and temperature", "of": {"carriers": "electrons"}, "method": {"name": "Boltzmann equation at a constant relaxation time, on HSE06's bands with spin–orbit coupling, as our own script fitted them to its levels and r²SCAN's", "program": "The DFT code and BoltzTraP2 26.3.1", "known_error": "In our only tests with gaps over 1 eV in r²SCAN, on three oxides and TiCoSb, whose gaps reach 2.2 eV, it fell short of all 14 measured coefficients, typically by a third."}, "notes": ["BoltzTraP2 interpolated the bands from 122 k-points that symmetry leaves distinct, and misses further points near the edges by about 1 meV.", "Each mass is that of one parabolic band with as many electrons and the same conductivity or Seebeck coefficient.", "The values without an axis are for grains of all orientations side by side. In so low a symmetry the axes are the conductivity's principal ones, which are found anew at each doping and temperature.", "While one sign of carrier conducts, the coefficient depends on how the relaxation time changes with energy, and not on its length. The second set of values has scattering in proportion to the density of states, which in doped crystals missed measurements by more, nearly always falling short, and sometimes had the wrong sign.", "The highest power factor is sought among the dopings of 10¹⁷ to 10²¹ per cm³ that give the coefficient the carriers' own sign, and leave the Fermi level within 0.5 eV of the gap.", "Doping only moves the Fermi level in the static crystal's bands, which is crude at 10²¹ per cm³. Phonon drag and polarons are left out, and whether the crystal can be so doped or so heated isn't calculated.", "The remaining notes are on the crystal's structure and ground state.", "The gap in r²SCAN is typically 20 to 30% too narrow, by our tests."], "caution": "Some of these results are doubtful; see the notes after them.", "values": {"net_doping_per_cm3": [1e+18, 1e+19, 1e+20, 1e+21], "seebeck_coefficient_microvolt_per_K": {"300 K": [-408, -217, -70, null], "600 K": [-498, -303, -127, null], "900 K": [-552, -355, -170, null]}, "seebeck_coefficient_with_scattering_by_density_of_states_microvolt_per_K": {"300 K": [-359, -174, -45, null], "600 K": [-449, -255, -89, null], "900 K": [-501, -304, -125, null]}, "seebeck_coefficient_by_axis_microvolt_per_K": {"best conducting": {"300 K": [-409, -218, -71, null], "600 K": [-499, -304, -128, null], "900 K": [-554, -357, -172, null]}, "second": {"300 K": [-409, -218, -71, null], "600 K": [-499, -303, -128, null], "900 K": [-553, -356, -172, null]}, "third": {"300 K": [-408, -217, -70, null], "600 K": [-497, -301, -125, null], "900 K": [-549, -352, -166, null]}}, "conductivity_over_relaxation_time_1e18_per_ohm_m_s": {"300 K": [0.054, 0.53, 5.1, null], "600 K": [0.052, 0.52, 5.0, null], "900 K": [0.05, 0.5, 4.9, null]}, "conductivity_over_relaxation_time_by_axis_1e18_per_ohm_m_s": {"best conducting": {"300 K": [0.057, 0.57, 5.5, null], "600 K": [0.056, 0.56, 5.4, null], "900 K": [0.054, 0.54, 5.3, null]}, "second": {"300 K": [0.052, 0.52, 5.0, null], "600 K": [0.051, 0.51, 4.9, null], "900 K": [0.05, 0.49, 4.8, null]}, "third": {"300 K": [0.051, 0.51, 4.8, null], "600 K": [0.049, 0.49, 4.7, null], "900 K": [0.047, 0.47, 4.5, null]}}, "fermi_level_above_the_conduction_band_bottom_eV": {"300 K": [-0.06, 0.01, 0.14, null], "600 K": [-0.17, -0.04, 0.13, null], "900 K": [-0.3, -0.12, 0.1, null]}, "conductivity_mass_in_electron_masses": {"300 K": [0.53, 0.53, 0.55, null], "600 K": [0.54, 0.54, 0.56, null], "900 K": [0.56, 0.56, 0.58, null]}, "seebeck_mass_in_electron_masses": {"300 K": [0.52, 0.52, 0.52, null], "600 K": [0.52, 0.52, 0.53, null], "900 K": [0.52, 0.53, 0.53, null]}, "highest_power_factor_over_relaxation_time_1e10_W_per_m_K2_s": {"300 K": 3.0, "600 K": 8.2, "900 K": 15}, "doping_at_that_power_factor_per_cm3": {"300 K": 3e+19, "600 K": 9e+19, "900 K": 2e+20}, "seebeck_coefficient_at_that_power_factor_microvolt_per_K": {"300 K": -131, "600 K": -135, "900 K": -136}, "gap_of_these_bands_eV": 5.98}, "structure": {"cell": {"a": 10.561, "b": 13.98, "c": 6.527, "beta": 111.78}, "sites": [["Na", "4i", 0.0112, 0, 0.7626], ["Na", "8j", 0.2423, 0.1356, 0.5796], ["Sn", "4g", 0, 0.2238, 0], ["Si", "4h", 0, 0.2856, 0.5], ["Si", "8j", 0.2023, 0.3895, 0.8986], ["O", "4i", 0.3421, 0, 0.0915], ["O", "8j", 0.051, 0.2227, 0.3387], ["O", "8j", 0.1287, 0.3539, 0.6405], ["O", "8j", 0.1347, 0.114, 0.0364], ["O", "8j", 0.1496, 0.3245, 0.0549], ["F", "4i", 0.1491, 0, 0.5693]], "relaxed_in": "r²SCAN", "starting_structure": "a measured one from the Crystallography Open Database"}, "ground_state": {"method": "r²SCAN", "program": "dft", "energy_above_hull_meV_per_atom": 0, "magnetic_order": "none"}, "notes_on_the_results": {"notes": ["The bands are r²SCAN's, corrected by a fit to HSE06's own levels at 36 k-points. Near the edges the fit misses a point that is left out of it by about 3 meV, on average.", "The bands have a gap of 5.98 eV, against a gap of 4.85 eV in r²SCAN with spin–orbit coupling.", "Within 0.3 eV of their bottom, the conduction bands have minima at Γ (one valley).", "A null Seebeck coefficient at one doping is where the Fermi level would lie over 0.5 eV beyond the gap, which wasn't calculated."]}, "run_times": {"this_property": ["r²SCAN+SOC single point with band energies, 6 runs (34 atoms, 24 k-points): from 25 s (bands at 12 k-points) to 82 s (bands at 41 k-points) on 16 vCPUs (Intel Xeon), summing to 5.5 min.", "Gaussian-process model of a hybrid's correction to the bands, 3 runs: 1 s each on 4 vCPUs (AMD EPYC), summing to 3 s.", "HSE06+SOC single point with band energies, 5 runs (34 atoms, 12 k-points, bands at 6 k-points, light settings): 2.3 to 4.0 min each on 32 vCPUs (Intel Xeon), summing to 15 min.", "BoltzTraP2, band interpolation and Boltzmann transport (34 atoms, 21 bands, 122 irreducible k-points): 4 s on 4 vCPUs (AMD EPYC).", "BoltzTraP2, band interpolation and search for valleys (34 atoms, 21 bands, 122 irreducible k-points): 2 s on 4 vCPUs (AMD EPYC).", "Together these used 9.5 vCPU-hours."]}}